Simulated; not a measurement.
{"formula": "Bi2Se2S", "space_group": "R-3m", "property": "dielectric response", "method": {"name": "r²SCAN perturbation theory for the field, and r²SCAN+rVV10 finite displacements for the vibrations, at 0 K", "program": "dft", "known_error": "In our tests of r²SCAN on salts of Pb or Bi, without spin–orbit coupling, the static permittivity was typically 17% from the measured one and up to 68% (12 crystals), and the electronic permittivity was typically 26% too low where it was over 10 (6 crystals)."}, "notes": ["The indices and the reflectance, at normal incidence, hold well below the gap and above the vibrations, and the polarisability is by Clausius and Mossotti's relation. A single permittivity is a mean over directions, and the single index and the reflectance follow from the mean electronic permittivity. The principal indices are listed lowest first, and the birefringence is their spread.", "Tensors have x along a and y in the plane of a and b, and a Born tensor is that of the atom at its site's listed position, with a row for each direction of the field.", "The listed frequencies are harmonic, at Γ and transverse, with each degenerate set given once. Stability away from Γ wasn't calculated.", "The remaining notes are on the crystal's structure and ground state.", "Without spin–orbit coupling, the gap in r²SCAN+rVV10 of a compound of Pb, Bi or Po can be far wider than the real one, as it is in PbTe and Bi₂Te₃.", "With spin–orbit coupling a gap in r²SCAN+rVV10 is usually too narrow, so it needn't be nearer the real one than the gap without."], "caution": "Some of these results are doubtful; see the notes after them.", "structure": {"cell": {"a": 4.096, "c": 28.965}, "sites": [["Bi", "6c", 0, 0, 0.3962], ["Se", "6c", 0, 0, 0.216], ["S", "3a", 0, 0, 0]], "relaxed_in": "r²SCAN+rVV10", "starting_structure": "a calculated one from the Alexandria database"}, "values": {"static_permittivity": 55.3, "electronic_permittivity": 14.2, "ionic_permittivity": 41.0, "refractive_index": 3.77, "principal_refractive_indices": [3.194, 4.033, 4.033], "birefringence": 0.839, "reflectance_below_the_gap": 0.338, "electronic_polarisability_Å3_per_formula_unit": 27.3, "static_permittivity_tensor": [[76.3, 0, 0], [0, 76.3, 0], [0, 0, 13.1]], "electronic_permittivity_tensor": [[16.3, 0, 0], [0, 16.3, 0], [0, 0, 10.2]], "born_charges_e": [{"site": "Bi", "mean": 4.94, "tensor": [[6.21, 0, 0], [0, 6.21, 0], [0, 0, 2.41]]}, {"site": "Se", "mean": -2.75, "tensor": [[-3.71, 0, 0], [0, -3.71, 0], [0, 0, -0.85]]}, {"site": "S", "mean": -4.37, "tensor": [[-4.99, 0, 0], [0, -4.99, 0], [0, 0, -3.13]]}], "infrared_active_frequencies_cm-1": [89, 177, 180, 224], "permittivity_that_each_adds": [38.9, 0.22, 1.19, 0.74], "other_optical_frequencies_cm-1": [39, 74, 138, 190], "highest_polar_longitudinal_frequency_cm-1": 249}, "ground_state": {"method": "r²SCAN+rVV10", "program": "dft", "energy_above_hull_meV_per_atom": 0, "magnetic_order": "none"}, "notes_on_the_results": {"notes": ["Of the 41.0 that the ions add to the mean permittivity, 38.9 comes from the vibration at 89 cm⁻¹ (kinetic energy 48% Se, 31% Bi and 21% S). The polar vibrations' mean frequency, weighted by what each adds and taken over inverse squares, is 91 cm⁻¹.", "The lowest optical vibration's kinetic energy is 84% Bi and 16% Se, and the highest one's 95% S.", "Spin–orbit coupling closes the gap in r²SCAN+rVV10, so these values, which leave it out, may be far off.", "With so narrow a gap the electronic permittivity can be far off.", "The structure's symmetry forbids piezoelectricity.", "The remaining notes are on the crystal's structure and ground state.", "Learned potentials relaxed some other structures of this formula and put them higher, and DFT didn't calculate them, so one may still be lower."]}, "run_times": {"this_property": ["r²SCAN+rVV10 finite-difference Γ-point phonons with their ground state (5 atoms, 338 k-points): 47 s on 16 vCPUs (AMD EPYC).", "r²SCAN DFPT permittivity and Born charges with their ground state (5 atoms, 338 k-points, 3,136-point k-mesh for the field's response in a reduced basis): 20 min on 16 vCPUs (AMD EPYC).", "Together these used 5.6 vCPU-hours."]}}